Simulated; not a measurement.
{"formula": "Sr2GaIrO6", "space_group": "C2/m", "property": "phonon spectrum", "method": {"name": "harmonic phonons by finite displacements in r²SCAN", "program": "Our DFT code for the forces and phonopy 4.13 for the interpolation, with our own scripts for the force constants and sums", "known_error": "In our tests of r²SCAN, 11 of 136 crystals with a measured structure had an imaginary mode, and in 7 crystals whose lowest mode was at 20i to 73i cm⁻¹, VASP's lay within 9 cm⁻¹ of it."}, "notes": ["The force constants are from frozen waves at 6 distinct wavevectors, on a superlattice that is at least 11 Å across.", "The electrons are smeared by 0.15 eV, which weakens any anomaly that comes from the Fermi surface.", "The zone's boundary is listed only where a wave doubles the cell.", "The k-points can move a metal's low modes far: in our tests a denser mesh raised one by half in one metal, and made a large imaginary one real in another.", "The spectrum is that of this magnetic state, and weak moments that the real metal lacks could hide an instability.", "The dispersion's lines are in the reciprocal axes of the conventional cell, and run from Γ up to the wave that doubles the primitive cell. A point with * is interpolated, which is least sure for the lowest branches, and can make a real mode imaginary.", "A negative frequency is an imaginary one.", "Wavevectors q are in the reciprocal axes of the conventional cell.", "The values leave out spin–orbit coupling.", "The remaining notes are on the crystal's structure and ground state.", "Without a U, r²SCAN can turn an insulating oxide or halide with moments into a metal.", "The magnetic orders were compared without spin–orbit coupling, which is strong on Ir, and can change which is lowest.", "r²SCAN can give a metal moments that are too large, or that the real one lacks, and can choose the wrong order."], "caution": "Some of these results are doubtful; see the notes after them.", "structure": {"cell": {"a": 9.556, "b": 5.5, "c": 5.577, "beta": 125.58}, "sites": [["Sr", "4i", 0.2496, 0, 0.7486], ["Ga", "2a", 0, 0, 0], ["Ir", "2d", 0, 0.5, 0.5], ["O", "4i", 0.2496, 0, 0.2025], ["O", "8j", 0.0244, 0.2504, 0.274]], "relaxed_in": "r²SCAN", "starting_structure": "a calculated one, made by putting other elements into a structure from the Materials Project or the Crystallography Open Database and relaxing it with the learned potential PET-OMat"}, "values": {"has_imaginary_modes": true, "most_imaginary_frequency_cm-1": -99, "most_imaginary_at": "q = (1, 0, 0)", "highest_frequency_cm-1": 800, "optical_frequencies_at_gamma_cm-1": [53, 63, 141, 142, 143, 144, 146, 156, 171, 230, 236, 244, 269, 283, 303, 313, 325, 342, 346, 361, 388, 476, 514, 612, 624, 629, 798], "frequencies_at_zone_boundary_cm-1": {"q = (1, 0, 0)": [-99, 20, 93, 116, 119, 125, 126, 137, 142, 144, 151, 228, 234, 244, 250, 280, 284, 304, 309, 311, 319, 330, 368, 397, 398, 494, 604, 619, 622, 756], "q = (0, 0, 1/2)": [-37, 79, 86, 95, 117, 119, 126, 153, 161, 165, 187, 209, 222, 223, 233, 254, 279, 304, 308, 317, 340, 352, 354, 415, 508, 517, 540, 579, 641, 786], "q = (1/2, 1/2, 1/2)": [46, 85, 102, 109, 109, 117, 124, 132, 134, 149, 188, 223, 240, 248, 255, 268, 282, 283, 295, 312, 320, 342, 348, 399, 408, 479, 610, 616, 620, 752], "q = (1/2, 1/2, 0)": [69, 82, 103, 109, 119, 120, 147, 154, 170, 183, 183, 197, 218, 224, 243, 259, 278, 284, 297, 329, 340, 343, 366, 396, 499, 514, 516, 567, 636, 785], "q = (1, 0, 1/2)": [74, 90, 99, 113, 121, 123, 146, 154, 167, 182, 190, 208, 229, 233, 234, 244, 292, 295, 304, 328, 330, 352, 362, 419, 510, 520, 559, 611, 648, 786]}, "dispersion_cm-1": {"(ζ, 0, 0)": {"ζ = 0": [0, 0, 0, 53, 63, 141, 143, 143, 143, 146, 156, 171, 230, 236, 244, 269, 283, 303, 313, 325, 342, 346, 361, 388, 476, 514, 612, 624, 629, 798], "ζ = 1/2*": [28, 79, 85, 114, 126, 126, 133, 138, 148, 149, 154, 203, 221, 231, 250, 264, 297, 299, 306, 319, 339, 352, 377, 384, 389, 548, 597, 620, 635, 795], "ζ = 1": [-99, 20, 93, 116, 119, 125, 126, 137, 142, 144, 151, 228, 234, 244, 250, 280, 284, 304, 309, 311, 319, 330, 368, 397, 398, 494, 604, 619, 622, 756]}, "(0, ζ, 0)": {"ζ = 0": [0, 0, 0, 53, 63, 141, 143, 143, 143, 146, 156, 171, 230, 236, 244, 269, 283, 303, 313, 325, 342, 346, 361, 388, 476, 514, 612, 624, 629, 798], "ζ = 1/2*": [-14, 78, 113, 119, 123, 124, 136, 147, 158, 165, 185, 215, 227, 236, 247, 276, 282, 296, 297, 312, 326, 362, 371, 384, 439, 486, 536, 593, 618, 772], "ζ = 1": [-99, 20, 93, 116, 119, 125, 126, 137, 142, 144, 151, 228, 234, 244, 250, 280, 284, 304, 309, 311, 319, 330, 368, 397, 398, 494, 604, 619, 622, 756]}, "(0, 0, ζ)": {"ζ = 0": [0, 0, 0, 53, 63, 141, 143, 143, 143, 146, 156, 171, 230, 236, 244, 269, 283, 303, 313, 325, 342, 346, 361, 388, 476, 514, 612, 624, 629, 798], "ζ = 1/4*": [39, 59, 75, 105, 112, 121, 130, 132, 145, 150, 155, 197, 217, 236, 254, 259, 289, 296, 310, 316, 341, 345, 366, 398, 485, 503, 583, 611, 635, 793], "ζ = 1/2": [-37, 79, 86, 95, 117, 119, 126, 153, 161, 165, 187, 209, 222, 223, 233, 254, 279, 304, 308, 317, 340, 352, 354, 415, 508, 517, 540, 579, 641, 786]}}, "density_of_states": {"bin_width_cm-1": 50, "percent_of_modes": [1, 7, 19, 9, 13, 11, 12, 7, 4, 2, 2, 3, 7, 0, 0, 3, 0], "percent_imaginary": 0.1}, "mean_frequency_cm-1": null, "zero_point_energy_meV_per_atom": null, "vibrational_entropy_J_per_K_mol_atoms": null, "isochoric_heat_capacity_J_per_K_mol_atoms": null}, "ground_state": {"method": "r²SCAN", "program": "our DFT code", "energy_above_hull_meV_per_atom": 17, "magnetic_order": "antiferromagnetic", "kind_of_order_is_decided_in_this_method": false}, "notes_on_the_results": {"notes": ["The imaginary modes weren't calculated again with more k-points, although too few can make one where the bands are steep.", "There are imaginary modes at 2 of the 6 wavevectors that were calculated. The lowest calculated mode is 99i cm⁻¹ at the zone-boundary point q = (1, 0, 0). It has 100% of its kinetic energy on O. O moves furthest. So in r²SCAN the crystal would distort at 0 K, but that functional can invent such a mode in a magnetic metal. In our test it gave a stable ferromagnet (hcp Co) a mode of about 250i cm⁻¹ in two codes, where PBEsol has a real one at 266 cm⁻¹.", "The sums over the modes don't count as values, since they need every mode to be real. With every imaginary mode, which is 0.1% of all, taken as a real one of the same size, the sums over the zone give a mean frequency of 290 cm⁻¹, a zero-point energy of 54.0 meV per atom, and at 298 K an entropy of 23.9 and a heat capacity of 20.7 J/(K·mol of atoms). The lowest gap in the spectrum runs from 652 to 752 cm⁻¹.", "It's calculated as a metal, without LO–TO splitting, so if the real crystal has a gap, the top of each band of modes may be too low.", "The forces are those of its calculated antiferromagnetic order at 0 K.", "The remaining notes are on the crystal's structure and ground state.", "The magnetic order is undecided, since the lowest states are too close to rank with confidence.", "Spin–orbit coupling takes the ground state's density of states at the Fermi level from 0.28 to 0.18 per eV per atom.", "By the formula's charges, its Ir has four 5d electrons, and in an octahedron spin–orbit coupling usually leaves such an ion with no moment (J = 0). So the real crystal may well have no moments on Ir, and no order of them. In our tests K₂OsBr₆ and Ba₂YIrO₆ kept their moments even with the coupling, though both are really non-magnetic (Warzanowski et al., doi:10.1103/PhysRevB.108.125120, 2023; and Hammerath et al., arXiv:1707.06027, 2017)."]}, "run_times": {"this_property": ["Our DFT code, r²SCAN single point, 85 runs (spin-polarised): from 18 s (20 atoms, 256 k-points) to 1.9 min (40 atoms, 128 k-points) on 16 vCPUs (AMD EPYC), summing to 96 min.", "phonopy, phonon spectrum and thermal properties from given force constants (10 atoms): 2 s on 4 vCPUs (AMD EPYC).", "phonopy, phonon density of states from given force constants (10 atoms): 2 s on 4 vCPUs (AMD EPYC).", "phonopy, phonon dispersion from given force constants (10 atoms): 2 s on 4 vCPUs (AMD EPYC).", "Together these used 26 vCPU-hours."]}}